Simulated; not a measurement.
{"series": "A molecule parts over two of the surface's atoms (the etchant: HCl; the surface: AlN(10-10), with one F on each top Al and one H on each top N; the atoms to which its halves are drawn: Al and NH)", "what_changes": "the proton's relay", "about": "These values are gathered from the members' own records, and the series may have further members that aren't given here. A pair of members is compared in the methods that have both. The methods disagree on it if two put it in opposite orders, each by more than any stated margin, and it's otherwise too close to tell if one is within that margin. Signs are counted likewise. A percentage is null where the mean size is within the margin. Agreement between methods doesn't show that they're right.", "quantities": [{"quantity": "the barrier from the lowest earlier minimum on the surface to the saddle, in eV", "methods_and_checks": ["Plane-wave PAW DFT on slabs in VASP 6.6.1, with no zero-point terms. A learned potential proposed the structures, r²SCAN+rVV10 converged them, and any other method is a single point on those. This sort of step hasn't been checked against measurements. Where 17 saddles from the same search were set against experiments, mostly for small molecules on silicon and metals, r²SCAN+rVV10's energy from the gas was off by 0.38 eV on average (70% of their mean size), and too low in 16. These checks, and any counts of repeated searches, are from calculations in our DFT code, another code. The quickest 26 of 28 steps that were searched afresh in both codes had the same sort of outcome, though in one a search found only a part of the path. Their r²SCAN+rVV10 barriers and other energies differed by a mean 0.018 eV (under 2%), and by at most 0.05 eV but for two reaction energies (0.13 and 0.28 eV), whose searches probably found different products. The other 2 weren't compared. RPBE has no dispersion term, so can put a state that dispersion binds, as it does a large adsorbed molecule, far too high. The methods' agreement is therefore also counted without it."], "members": [{"member": "H₂O", "r²SCAN+rVV10": 2.18, "HSE06-D3(BJ)": 2.23, "rev-vdW-DF2": 2.17, "RPBE": 2.6}, {"member": "none", "note": "Its path leads to Cl (on 1 Al) + *NH–H, in a form 0.73 eV above the lowest product found in r²SCAN+rVV10. The barrier to that one wasn't calculated.", "r²SCAN+rVV10": 2.2, "HSE06-D3(BJ)": 2.25, "rev-vdW-DF2": 2.17, "RPBE": 2.47}], "agreement": {"margin": 0.03, "all methods but RPBE": {"on_each_member's_sign": {"agree": 2, "disagree": 0}, "on_each_pair's_order": {"agree": 0, "disagree": 0, "too_close_to_tell": 1}}, "all methods": {"on_each_member's_sign": {"agree": 2, "disagree": 0}, "on_each_pair's_order": {"agree": 0, "disagree": 0, "too_close_to_tell": 1}}, "HSE06-D3(BJ) against r²SCAN+rVV10": {"on_each_member's_sign": {"agree": 2, "disagree": 0}, "on_each_pair's_order": {"agree": 0, "disagree": 0, "too_close_to_tell": 1}, "mean_difference": 0.05, "mean_absolute_difference_as_percent_of_the_mean_size": 2.3, "mean_absolute_difference_in_changes_between_members_as_percent_of_their_mean_size": null}, "rev-vdW-DF2 against r²SCAN+rVV10": {"on_each_member's_sign": {"agree": 2, "disagree": 0}, "on_each_pair's_order": {"agree": 0, "disagree": 0, "too_close_to_tell": 1}, "mean_difference": -0.02, "mean_absolute_difference_as_percent_of_the_mean_size": 0.9, "mean_absolute_difference_in_changes_between_members_as_percent_of_their_mean_size": null}, "RPBE against r²SCAN+rVV10": {"on_each_member's_sign": {"agree": 2, "disagree": 0}, "on_each_pair's_order": {"agree": 0, "disagree": 0, "too_close_to_tell": 1}, "mean_difference": 0.345, "mean_absolute_difference_as_percent_of_the_mean_size": 15.8, "mean_absolute_difference_in_changes_between_members_as_percent_of_their_mean_size": null}}}, {"quantity": "the largest rise on the whole way from the reactants to the products, any desorption included, in eV", "methods_and_checks": ["Plane-wave PAW DFT on slabs in VASP 6.6.1, with no zero-point terms. A learned potential proposed the structures, r²SCAN+rVV10 converged them, and any other method is a single point on those. This sort of step hasn't been checked against measurements. Where 17 saddles from the same search were set against experiments, mostly for small molecules on silicon and metals, r²SCAN+rVV10's energy from the gas was off by 0.38 eV on average (70% of their mean size), and too low in 16. These checks, and any counts of repeated searches, are from calculations in our DFT code, another code. The quickest 26 of 28 steps that were searched afresh in both codes had the same sort of outcome, though in one a search found only a part of the path. Their r²SCAN+rVV10 barriers and other energies differed by a mean 0.018 eV (under 2%), and by at most 0.05 eV but for two reaction energies (0.13 and 0.28 eV), whose searches probably found different products. The other 2 weren't compared. RPBE has no dispersion term, so can put a state that dispersion binds, as it does a large adsorbed molecule, far too high. The methods' agreement is therefore also counted without it."], "members": [{"member": "H₂O", "note": "It includes the relay's own desorption. In r²SCAN+rVV10 its surface after the step lies 0.73 eV above the lowest product found, so a better way to the gas may need up to that much less.", "r²SCAN+rVV10": 2.71, "HSE06-D3(BJ)": 2.63, "rev-vdW-DF2": 2.62, "RPBE": 2.6}, {"member": "none", "note": "Its path leads to Cl (on 1 Al) + *NH–H, in a form 0.73 eV above the lowest product found in r²SCAN+rVV10. The barrier to that one wasn't calculated.", "r²SCAN+rVV10": 2.2, "HSE06-D3(BJ)": 2.25, "rev-vdW-DF2": 2.17, "RPBE": 2.47}], "agreement": {"margin": 0.03, "all methods but RPBE": {"on_each_member's_sign": {"agree": 2, "disagree": 0}, "on_each_pair's_order": {"agree": 1, "disagree": 0}}, "all methods": {"on_each_member's_sign": {"agree": 2, "disagree": 0}, "on_each_pair's_order": {"agree": 1, "disagree": 0}}, "HSE06-D3(BJ) against r²SCAN+rVV10": {"on_each_member's_sign": {"agree": 2, "disagree": 0}, "on_each_pair's_order": {"agree": 1, "disagree": 0}, "mean_difference": -0.015, "mean_absolute_difference_as_percent_of_the_mean_size": 2.6, "mean_absolute_difference_in_changes_between_members_as_percent_of_their_mean_size": 25.5}, "rev-vdW-DF2 against r²SCAN+rVV10": {"on_each_member's_sign": {"agree": 2, "disagree": 0}, "on_each_pair's_order": {"agree": 1, "disagree": 0}, "mean_difference": -0.06, "mean_absolute_difference_as_percent_of_the_mean_size": 2.4, "mean_absolute_difference_in_changes_between_members_as_percent_of_their_mean_size": 11.8}, "RPBE against r²SCAN+rVV10": {"on_each_member's_sign": {"agree": 2, "disagree": 0}, "on_each_pair's_order": {"agree": 1, "disagree": 0}, "mean_difference": 0.08, "mean_absolute_difference_as_percent_of_the_mean_size": 7.7, "mean_absolute_difference_in_changes_between_members_as_percent_of_their_mean_size": 74.5}}}, {"quantity": "the saddle's energy from the gas, in eV", "methods_and_checks": ["Plane-wave PAW DFT on slabs in VASP 6.6.1, with no zero-point terms. A learned potential proposed the structures, r²SCAN+rVV10 converged them, and any other method is a single point on those. This sort of step hasn't been checked against measurements. Where 17 saddles from the same search were set against experiments, mostly for small molecules on silicon and metals, r²SCAN+rVV10's energy from the gas was off by 0.38 eV on average (70% of their mean size), and too low in 16. These checks, and any counts of repeated searches, are from calculations in our DFT code, another code. The quickest 26 of 28 steps that were searched afresh in both codes had the same sort of outcome, though in one a search found only a part of the path. Their r²SCAN+rVV10 barriers and other energies differed by a mean 0.018 eV (under 2%), and by at most 0.05 eV but for two reaction energies (0.13 and 0.28 eV), whose searches probably found different products. The other 2 weren't compared. RPBE has no dispersion term, so can put a state that dispersion binds, as it does a large adsorbed molecule, far too high. The methods' agreement is therefore also counted without it."], "members": [{"member": "H₂O", "r²SCAN+rVV10": 1.04, "HSE06-D3(BJ)": 1.16, "rev-vdW-DF2": 1.18, "RPBE": 2.39}, {"member": "none", "note": "Its path leads to Cl (on 1 Al) + *NH–H, in a form 0.73 eV above the lowest product found in r²SCAN+rVV10. The barrier to that one wasn't calculated.", "r²SCAN+rVV10": 1.77, "HSE06-D3(BJ)": 1.83, "rev-vdW-DF2": 1.8, "RPBE": 2.49}], "agreement": {"margin": 0.03, "all methods but RPBE": {"on_each_member's_sign": {"agree": 2, "disagree": 0}, "on_each_pair's_order": {"agree": 1, "disagree": 0}}, "all methods": {"on_each_member's_sign": {"agree": 2, "disagree": 0}, "on_each_pair's_order": {"agree": 1, "disagree": 0}}, "HSE06-D3(BJ) against r²SCAN+rVV10": {"on_each_member's_sign": {"agree": 2, "disagree": 0}, "on_each_pair's_order": {"agree": 1, "disagree": 0}, "mean_difference": 0.09, "mean_absolute_difference_as_percent_of_the_mean_size": 6.4, "mean_absolute_difference_in_changes_between_members_as_percent_of_their_mean_size": 8.2}, "rev-vdW-DF2 against r²SCAN+rVV10": {"on_each_member's_sign": {"agree": 2, "disagree": 0}, "on_each_pair's_order": {"agree": 1, "disagree": 0}, "mean_difference": 0.085, "mean_absolute_difference_as_percent_of_the_mean_size": 6.0, "mean_absolute_difference_in_changes_between_members_as_percent_of_their_mean_size": 15.1}, "RPBE against r²SCAN+rVV10": {"on_each_member's_sign": {"agree": 2, "disagree": 0}, "on_each_pair's_order": {"agree": 1, "disagree": 0}, "mean_difference": 1.04, "mean_absolute_difference_as_percent_of_the_mean_size": 73.7, "mean_absolute_difference_in_changes_between_members_as_percent_of_their_mean_size": 86.3}}}, {"quantity": "the adsorption energy, in eV", "methods_and_checks": ["Plane-wave PAW DFT on slabs in VASP 6.6.1, with no zero-point terms. A learned potential proposed the structures, r²SCAN+rVV10 converged them, and any other method is a single point on those. This sort of step hasn't been checked against measurements. Where 17 saddles from the same search were set against experiments, mostly for small molecules on silicon and metals, r²SCAN+rVV10's energy from the gas was off by 0.38 eV on average (70% of their mean size), and too low in 16. These checks, and any counts of repeated searches, are from calculations in our DFT code, another code. The quickest 26 of 28 steps that were searched afresh in both codes had the same sort of outcome, though in one a search found only a part of the path. Their r²SCAN+rVV10 barriers and other energies differed by a mean 0.018 eV (under 2%), and by at most 0.05 eV but for two reaction energies (0.13 and 0.28 eV), whose searches probably found different products. The other 2 weren't compared. RPBE has no dispersion term, so can put a state that dispersion binds, as it does a large adsorbed molecule, far too high. The methods' agreement is therefore also counted without it."], "members": [{"member": "H₂O", "r²SCAN+rVV10": -1.14, "HSE06-D3(BJ)": -1.07, "rev-vdW-DF2": -0.98, "RPBE": -0.2}, {"member": "none", "r²SCAN+rVV10": -0.43, "HSE06-D3(BJ)": -0.42, "rev-vdW-DF2": -0.37, "RPBE": 0.02}], "agreement": {"margin": 0.03, "all methods but RPBE": {"on_each_member's_sign": {"agree": 2, "disagree": 0}, "on_each_pair's_order": {"agree": 1, "disagree": 0}}, "all methods": {"on_each_member's_sign": {"agree": 1, "disagree": 0, "too_close_to_tell": 1}, "on_each_pair's_order": {"agree": 1, "disagree": 0}}, "HSE06-D3(BJ) against r²SCAN+rVV10": {"on_each_member's_sign": {"agree": 2, "disagree": 0}, "on_each_pair's_order": {"agree": 1, "disagree": 0}, "mean_difference": 0.04, "mean_absolute_difference_as_percent_of_the_mean_size": 5.1, "mean_absolute_difference_in_changes_between_members_as_percent_of_their_mean_size": 8.5}, "rev-vdW-DF2 against r²SCAN+rVV10": {"on_each_member's_sign": {"agree": 2, "disagree": 0}, "on_each_pair's_order": {"agree": 1, "disagree": 0}, "mean_difference": 0.11, "mean_absolute_difference_as_percent_of_the_mean_size": 14.0, "mean_absolute_difference_in_changes_between_members_as_percent_of_their_mean_size": 14.1}, "RPBE against r²SCAN+rVV10": {"on_each_member's_sign": {"agree": 1, "disagree": 0, "too_close_to_tell": 1}, "on_each_pair's_order": {"agree": 1, "disagree": 0}, "mean_difference": 0.695, "mean_absolute_difference_as_percent_of_the_mean_size": 88.5, "mean_absolute_difference_in_changes_between_members_as_percent_of_their_mean_size": 69.0}}}, {"quantity": "the reaction energy, in eV", "methods_and_checks": ["Plane-wave PAW DFT on slabs in VASP 6.6.1, with no zero-point terms. A learned potential proposed the structures, r²SCAN+rVV10 converged them, and any other method is a single point on those. This sort of step hasn't been checked against measurements. Where 17 saddles from the same search were set against experiments, mostly for small molecules on silicon and metals, r²SCAN+rVV10's energy from the gas was off by 0.38 eV on average (70% of their mean size), and too low in 16. These checks, and any counts of repeated searches, are from calculations in our DFT code, another code. The quickest 26 of 28 steps that were searched afresh in both codes had the same sort of outcome, though in one a search found only a part of the path. Their r²SCAN+rVV10 barriers and other energies differed by a mean 0.018 eV (under 2%), and by at most 0.05 eV but for two reaction energies (0.13 and 0.28 eV), whose searches probably found different products. The other 2 weren't compared. RPBE has no dispersion term, so can put a state that dispersion binds, as it does a large adsorbed molecule, far too high. The methods' agreement is therefore also counted without it. A relay comes back unchanged, so it can't change this energy. Any differences here only show which forms of the surface and the product each case's search found."], "members": [{"member": "H₂O", "note": "It's to the lowest product found, which is at another bond or site than the path. The path's own is +1.57 eV in r²SCAN+rVV10. The lowest product also has Al74–F99 and Al76–F99 formed, and Al76–N91 and Al87–F99 parted, which its energy includes. ", "r²SCAN+rVV10": 0.83, "HSE06-D3(BJ)": 0.92, "rev-vdW-DF2": 0.98, "RPBE": 1.71}, {"member": "none", "note": "Its path ends as Cl (on 1 Al) + *NH–H. It's to the lowest product found, which is at another bond or site than the path. The path's own is +1.57 eV in r²SCAN+rVV10. The lowest product also has Al74–F99 and Al76–F99 formed, and Al76–N91 and Al87–F99 parted, which its energy includes. ", "r²SCAN+rVV10": 0.83, "HSE06-D3(BJ)": 0.92, "rev-vdW-DF2": 0.98, "RPBE": 1.72}], "agreement": {"margin": 0.03, "all methods but RPBE": {"on_each_member's_sign": {"agree": 2, "disagree": 0}, "on_each_pair's_order": {"agree": 0, "disagree": 0, "too_close_to_tell": 1}}, "all methods": {"on_each_member's_sign": {"agree": 2, "disagree": 0}, "on_each_pair's_order": {"agree": 0, "disagree": 0, "too_close_to_tell": 1}}, "HSE06-D3(BJ) against r²SCAN+rVV10": {"on_each_member's_sign": {"agree": 2, "disagree": 0}, "on_each_pair's_order": {"agree": 0, "disagree": 0, "too_close_to_tell": 1}, "mean_difference": 0.09, "mean_absolute_difference_as_percent_of_the_mean_size": 10.8, "mean_absolute_difference_in_changes_between_members_as_percent_of_their_mean_size": null}, "rev-vdW-DF2 against r²SCAN+rVV10": {"on_each_member's_sign": {"agree": 2, "disagree": 0}, "on_each_pair's_order": {"agree": 0, "disagree": 0, "too_close_to_tell": 1}, "mean_difference": 0.15, "mean_absolute_difference_as_percent_of_the_mean_size": 18.1, "mean_absolute_difference_in_changes_between_members_as_percent_of_their_mean_size": null}, "RPBE against r²SCAN+rVV10": {"on_each_member's_sign": {"agree": 2, "disagree": 0}, "on_each_pair's_order": {"agree": 0, "disagree": 0, "too_close_to_tell": 1}, "mean_difference": 0.885, "mean_absolute_difference_as_percent_of_the_mean_size": 106.6, "mean_absolute_difference_in_changes_between_members_as_percent_of_their_mean_size": null}}}]}